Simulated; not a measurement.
{"formula": "SrO2", "space_group": "Immm", "property": "orbital make-up of the electronic states", "method": {"name": "r²SCAN, with Löwdin's projections of the states", "program": "our DFT code", "known_error": "In our tests on 61 crystals, our DFT code and VASP agreed within 0.05 eV on a centre and 1 point on a share nine times in ten, but another choice of orbitals often changes a share by 10 to 60% of itself, and typically moves a centre by 0.1 eV, or by 0.3 for an early metal's d and 0.7 for a metal's p."}, "notes": ["Our DFT code projects the states on free atoms' orbitals, made orthogonal by Löwdin's method, and our own script averages over energy, so counts and shares are approximate.", "A shell's centre is the mean energy of the middle 80% of its filled states, over all its element's atoms, and its marks are the means around their 10% and 90% points. Its count includes its share of the bonds, so a formally empty shell has one too.", "What a shell has below the lowest energy that is counted, as in the 2s bands of N, O and F, is left out, so its count can be short.", "Energies are from the valence-band top, and states are counted down to −12 eV. A shell may have gaps between its marks, so its centre is a mean and needn't be a level. Weight in a distant band can pull a mark far out, and the centre too.", "The shares of the highest filled and the lowest empty state are means over any states that are degenerate with them. Those within 0.3 eV can differ, since a flatter band nearby can outweigh that state.", "The rest of the states lies in shells that aren't named, such as most elements' outer s, or in no orbital, as between the atoms. Most metals' empty p shells aren't projected on, so their neighbours' counts and shares take in part of that weight.", "The empty d shell of Sr is projected on for the shares, and not for the counts.", "The d shell of Sr is wide enough to take in part of the neighbours' states, so its weight in the filled states can be too high.", "The remaining notes are on the crystal's structure and ground state.", "The gap in r²SCAN is typically 20 to 30% too narrow, by our tests."], "caution": "The crystal's structure or ground state is in some doubt; see the notes after the results.", "structure": {"cell": {"a": 4.235, "b": 4.402, "c": 4.895}, "sites": [["Sr", "2a", 0, 0, 0], ["O", "4h", 0, 0.17, 0.5]], "relaxed_in": "r²SCAN", "starting_structure": "a calculated one from the Alexandria database"}, "values": {"filled_shells": {"O 2p": {"electrons_per_atom": 4.7, "centre_eV": -3.04, "lower_mark_eV": -5.5, "upper_mark_eV": -0.4}}, "shares_within_0.3_eV_of_the_valence_band_top_percent": {"O 2p": 96, "Sr 4d": 2, "the rest": 2}, "shares_within_0.3_eV_of_the_conduction_band_bottom_percent": {"O 2p": 47, "Sr 4d": 32, "the rest": 22}, "shares_of_the_highest_filled_state_percent": {"O 2p": 99, "the rest": 1}, "shares_of_the_lowest_empty_state_percent": {"O 2p": 44, "Sr 4d": 33, "the rest": 23}}, "ground_state": {"method": "r²SCAN", "program": "our DFT code", "energy_above_hull_meV_per_atom": 23, "magnetic_order": "none"}, "notes_on_the_results": {"notes": ["The remaining notes are on the crystal's structure and ground state.", "The crystal lies 23 meV per atom above another structure of this formula, one from OQMD in space group C2/c.", "Another structure of this formula, a measured one (COD 1010114) in space group I4/mmm, lies 13 meV per atom below the crystal."]}, "run_times": {"this_property": ["Our DFT code, r²SCAN single point with density of states, 2 runs (3 atoms, 8×8×8 k-mesh, 18×18×18 k-mesh for the density of states): 13 to 14 s each on 4 vCPUs (AMD EPYC).", "Of these, the runs added for the analysis of the shells (methods run: r²SCAN) used 52 vCPU-seconds.", "Of these, the runs added for the analysis of the band edges (methods run: r²SCAN) used 56 vCPU-seconds.", "A calculation may also rest on runs that weren't added for it."]}}